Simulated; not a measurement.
{"formula": "MgAl2Te4", "space_group": "I-42m", "property": "effective masses", "method": {"name": "r²SCAN+rVV10 without spin–orbit coupling or phonons, as the bare bands' conductivity masses, averaged over each edge's carriers at 300 K", "program": "The DFT code and BoltzTraP2 26.3.1", "known_error": "In our tests against HSE06 with spin–orbit coupling, r²SCAN's mean masses were 8% off for the electrons of 12 semiconductors and 13% off for the holes of nine, which were mostly too light."}, "notes": ["A carrier's mass is the harmonic mean over directions.", "The distance to the next band is the least at one k-point, among the states within 0.1 eV of the edge.", "Spin–orbit coupling on its heavy atoms can change the masses markedly.", "Coordinates of k are in the reciprocal axes of the conventional cell.", "The remaining notes are on the crystal's structure and ground state.", "The gap in r²SCAN+rVV10 is typically 20 to 30% too narrow, by our tests.", "With spin–orbit coupling a gap in r²SCAN+rVV10 is usually too narrow, so it needn't be nearer the real one than the gap without."], "caution": "Some of these results are doubtful; see the notes after them.", "values": {"electron_mass_mₑ": 0.38, "electron_masses_by_direction_mₑ": {"in the ab plane": 0.41, "along c": 0.34}, "electron_density_of_states_mass_mₑ": 0.69, "effective_density_of_conduction_states_at_300_K_per_cm3": 1.4e+19, "conduction_bottom_at": "Γ", "distance_to_the_next_conduction_band_eV": 0.17, "hole_mass_mₑ": 0.68, "hole_masses_by_direction_mₑ": {"in the ab plane": 0.54, "along c": 1.4}, "hole_density_of_states_mass_mₑ": 3.5, "effective_density_of_valence_states_at_300_K_per_cm3": 1.7e+20, "valence_top_at": "near k = (0.24, 0.24, 0)", "distance_to_the_next_valence_band_eV": 0.0}, "structure": {"cell": {"a": 5.959, "c": 12.593}, "sites": [["Mg", "2a", 0, 0, 0], ["Al", "4d", 0, 0.5, 0.25], ["Te", "8i", 0.2279, 0.2279, 0.3759]], "relaxed_in": "r²SCAN+rVV10", "starting_structure": "a calculated one from the Alexandria database"}, "ground_state": {"method": "r²SCAN+rVV10", "program": "dft", "energy_above_hull_meV_per_atom": 17, "magnetic_order": "none"}, "notes_on_the_results": {"notes": ["With spin–orbit coupling the valence top is at Γ, so the holes' masses may differ from these.", "The remaining notes are on the crystal's structure and ground state.", "The crystal lies 17 meV per atom above another structure of this formula, one built by analogy with a form of ZnAl₂Te₄, in space group I-4."]}, "run_times": {"this_property": ["r²SCAN+rVV10 single point with band energies, 2 runs (7 atoms, 75 k-points): 7 s (bands at 1 k-point) and 10 s (bands at 30 k-points) on 4 vCPUs (AMD EPYC).", "r²SCAN+rVV10 single point with band energies, 5 runs (7 atoms, 75 k-points): from 11 s (bands at 250 k-points) to 16 s (bands at 249 k-points) on 16 vCPUs (AMD EPYC), summing to 68 s.", "BoltzTraP2, band interpolation and Boltzmann transport (7 atoms, 6 bands, 663 irreducible k-points): 21 s on 4 vCPUs (AMD EPYC).", "Together these used 21 vCPU-minutes."]}}